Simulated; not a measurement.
{"formula": "SrSn2Ge2", "space_group": "P-3m1", "property": "optical response and colour of a metal", "method": {"name": "r²SCAN", "program": "dft", "known_error": "In our tests on 21 metals, its reflectance near 633 nm missed the measured one by 4 percentage points in the median, but by 19 to 28 in copper, TiN and AuAl₂, and in an earlier test by 38 in VN."}, "notes": ["The spectrum is that of independent particles, without local fields or spin–orbit coupling. The free electrons' damping isn't calculated, but taken as 0.1 eV. The transitions between bands are smeared by 0.1 eV, and their lifetimes, which would smooth peaks and dips, are left out.", "A reflectance is a flat surface's at normal incidence, and the colour is that of its mirror reflection in daylight. They and ε are means over polarisations. The film is free-standing and has that mean ε, and the sunlight is AM1.5G. The sphere is far smaller than the wavelength, and a value for a range is a mean over photon energy.", "The lowest plasmon is taken as the first energy at which ε₁ rises through zero with an ε₂ under 2, or under 5 if that zero is sharp. The strongest peak of energy loss can lie far higher. Over 8 eV ε₁ often grazes zero, so the plasmon can be many eV wide, and another zero could have counted. Its energy hasn't been tested against measurement."], "values": {"unscreened_plasma_energy_of_free_electrons_eV": 3.75, "least_unscreened_plasma_energy_over_polarisations_eV": 1.43, "polarisation_of_plasmon_and_onset": "across c", "lowest_plasmon_eV": 13.39, "interband_onset_eV": 0.58, "reflectance_percent": {"450 nm": 61, "550 nm": 59, "633 nm": 55, "650 nm": 54}, "permittivity_at_633_nm": {"ε1": 12, "ε2": 28}, "interband_ε2": {"0.5 eV": 0.39, "0.75 eV": 2.5, "1 eV": 10, "1.25 eV": 19, "1.5 eV": 25, "2 eV": 29, "3 eV": 18, "5 eV": 8.0}, "colour_CIELAB": {"L*": 81, "a*": -1, "b*": -2, "C*": 3}, "sunlight_absorbed_by_an_opaque_piece_percent": 45, "daylight_through_a_10_nm_film_percent": 14, "width_of_hyperbolic_range_eV": 0.39, "absorption_of_a_small_sphere_in_water_um2_per_um3": {"400 to 700 nm": 9.9, "700 to 1350 nm": 2.9}, "mean_interband_ε2_from_800_to_2500_nm": 12}, "structure": {"cell": {"a": 4.825, "c": 6.972}, "sites": [["Sr", "1a", 0, 0, 0], ["Sn", "2d", "1/3", "2/3", 0.3533], ["Ge", "2d", "1/3", "2/3", 0.7438]], "relaxed_in": "r²SCAN", "starting_structure": "a calculated one from the Alexandria database"}, "ground_state": {"method": "r²SCAN", "program": "dft", "energy_above_hull_meV_per_atom": 105, "magnetic_order": "none"}, "notes_on_the_results": {"notes": ["The free electrons' plasma energy is 3.75 eV (4.5 across c and 1.4 along c). The plasmon is given for light polarised across c, where the crystal conducts best. That polarisation's ε₁ first rises through zero at 0.78 eV, but with an ε₂ of 7.5 that is too damped to count as a plasmon. The lowest zero that is sharp, or has little loss, is the plasmon at 13.39 eV.", "Up to 8 eV, the mean ε₂ of the transitions between bands has a local peak of 32 at 2.2 eV. For light polarised across c, the ε₂ of the transitions between bands first reaches 1 at 0.58 eV. A clear window, in which it stays under 1 just above the plasmon, is looked for only where the plasmon lies under 5 eV.", "Between 0.5 and 5 eV, a small sphere of it in water absorbs with its most prominent peak at 0.75 eV, where its cross-section for each volume is 7.2 μm² per μm³ and ε is −3.5 + 7.5i for the polarisation that absorbs most. By 5 eV that cross-section has risen further, to 62. The sphere's plasmon needs ε₁ near −3.5 and a small ε₂.", "From 0.32 eV to 0.71 eV the crystal is hyperbolic: ε₁ is negative for one polarisation and positive for another, and in both larger in size than ε₂. The loss matters least at 0.46 eV, where ε is −64 + 20i across c and 17 + 2.1i along c. Its lower end is set by the positive ε₁, and just beyond it ε is 5.8 + 6.2i along c. Its upper end is set by the negative ε₁, and just beyond it ε is −7.0 + 7.7i across c."]}, "run_times": {"this_property": ["r²SCAN single point with independent-particle optics (5 atoms, 486 k-points, 78 bands, k·p interpolation between the k-points): 41 s on 4 vCPUs (AMD EPYC)."]}}